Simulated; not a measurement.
{"formula": "Sc2Ga3", "space_group": "Fdd2", "property": "Bader charges", "method": {"name": "r²SCAN, with Bader's analysis of the density", "program": "our DFT code", "known_error": "In our tests on over 100 crystals, our DFT code's and VASP's mean charges of an element differed by 0.01 e in the median, and by about 0.3 e at most, in perchlorates, where our DFT code's match a calculation with all the electrons."}, "notes": ["Sites are numbered by element in the order of the structure's list, and are given only where an element's atoms differ by 0.05 e or more.", "A Bader charge is not an oxidation state: in a salt it's usually smaller, and in an alloy it also counts how the atoms share the space.", "Our own script averages the atoms' charges, and gives any maximum of the density on a bond between two like atoms of a non-metal or metalloid to those atoms.", "Electrons between the atoms, as in an electride, count as an atom's unless the density has a maximum there."], "structure": {"cell": {"a": 9.559, "b": 13.856, "c": 5.523}, "sites": [["Sc", "16b", 0.073, 0.1974, 0], ["Ga", "8a", 0, 0, 0.1488], ["Ga", "16b", 0.0676, 0.1175, 0.5073]], "relaxed_in": "r²SCAN", "starting_structure": "a calculated one, made by putting other elements into a structure from the Materials Project or the Crystallography Open Database and relaxing it with the learned potential PET-OMat"}, "values": {"mean_charges_e": {"Sc": 1.45, "Ga": -0.97}, "charges_of_unlike_sites_e": {"Ga1": -0.85, "Ga2": -1.03}, "mean_basin_volumes_Å3": {"Sc": 12.3, "Ga": 22.3}}, "ground_state": {"method": "r²SCAN", "program": "our DFT code", "energy_above_hull_meV_per_atom": 19, "magnetic_order": "none"}, "run_times": {"this_property": ["Our DFT code, r²SCAN single point with Bader charges (10 atoms, 504 k-points): 54 s on 4 vCPUs (AMD EPYC)."]}}